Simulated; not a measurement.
{"formula": "NaTl2PSe4", "space_group": "I-42m", "property": "effective masses", "method": {"name": "r²SCAN+rVV10 without spin–orbit coupling or phonons, as the bare bands' conductivity masses, averaged over each edge's carriers at 300 K", "program": "The DFT code and BoltzTraP2 26.3.1", "known_error": "Without spin–orbit coupling, masses in compounds of Tl, Pb, Bi, Po or At can be far off, and in our tests on two lead chalcogenides were about four times the measured ones or more."}, "notes": ["A carrier's mass is the harmonic mean over directions.", "The distance to the next band is the least at one k-point, among the states within 0.1 eV of the edge.", "Spin–orbit coupling on its heavy atoms can change the masses markedly.", "Coordinates of k are in the reciprocal axes of the conventional cell.", "The remaining notes are on the crystal's structure and ground state.", "The gap in r²SCAN+rVV10 is typically 20 to 30% too narrow, by our tests.", "With spin–orbit coupling a gap in r²SCAN+rVV10 is usually too narrow, so it needn't be nearer the real one than the gap without."], "values": {"electron_mass_mₑ": 0.9, "electron_masses_by_direction_mₑ": {"in the ab plane": 0.79, "along c": 1.2}, "electron_density_of_states_mass_mₑ": 0.94, "effective_density_of_conduction_states_at_300_K_per_cm3": 2.3e+19, "conduction_bottom_at": "zone-boundary point k = (1, 0, 0)", "distance_to_the_next_conduction_band_eV": 0.51, "hole_mass_mₑ": 0.73, "hole_masses_by_direction_mₑ": {"in the ab plane": 0.52, "along c": 4.0}, "hole_density_of_states_mass_mₑ": 1.2, "effective_density_of_valence_states_at_300_K_per_cm3": 3.3e+19, "valence_top_at": "zone-boundary point k = (1, 0, 0)", "distance_to_the_next_valence_band_eV": 0.35}, "structure": {"cell": {"a": 7.875, "c": 7.053}, "sites": [["Na", "2a", 0, 0, 0], ["Tl", "4c", 0, 0.5, 0], ["P", "2b", 0, 0, 0.5], ["Se", "8i", 0.162, 0.162, 0.315]], "relaxed_in": "r²SCAN+rVV10", "starting_structure": "a calculated one from the Alexandria database"}, "ground_state": {"method": "r²SCAN+rVV10", "program": "dft", "energy_above_hull_meV_per_atom": 17, "magnetic_order": "none"}, "notes_on_the_results": {"notes": ["The remaining notes are on the crystal's structure and ground state.", "The crystal's relaxation began in space group C2 with 8 atoms in the primitive cell, and ended within 0.03 Å of the higher symmetry of space group I-42m."]}, "run_times": {"this_property": ["r²SCAN+rVV10 single point with band energies (8 atoms, 45 k-points, bands at 74 k-points): 33 s on 4 vCPUs (Intel Xeon).", "r²SCAN+rVV10 single point with band energies, 4 runs (8 atoms, 45 k-points): from 12 s to 33 s (both of those: bands at 320 k-points) on 16 vCPUs, summing to 91 s.", "BoltzTraP2, band interpolation and Boltzmann transport (8 atoms, 4 bands, 553 irreducible k-points): 6 s on 4 vCPUs (AMD EPYC).", "Together these used 27 vCPU-minutes."]}}